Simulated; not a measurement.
{"formula": "CuV2Se4", "space_group": "Fd-3m", "property": "optical response and colour of a metal", "method": {"name": "r²SCAN", "program": "dft", "known_error": "In our tests on 21 metals, its reflectance near 633 nm missed the measured one by 4 percentage points in the median, but by 19 to 28 in copper, TiN and AuAl₂, and in an earlier test by 38 in VN."}, "notes": ["The spectrum is that of independent particles, without local fields or spin–orbit coupling. The free electrons' damping isn't calculated, but taken as 0.1 eV. The transitions between bands are smeared by 0.1 eV, and their lifetimes, which would smooth peaks and dips, are left out.", "A reflectance is a flat surface's at normal incidence, and the colour is that of its mirror reflection in daylight. They and ε are means over polarisations. The film is free-standing and has that mean ε, and the sunlight is AM1.5G. The sphere is far smaller than the wavelength, and a value for a range is a mean over photon energy.", "These are the figures of the magnetic order that is given, and can change much with that order. The plasma energy and colour can be far off if the moments are false. Its magnetic order, with its orbitals, has less symmetry than the structure, and so adds to any difference between polarisations. Domains, or warmth, would average that part out.", "The lowest plasmon is taken as the first energy at which ε₁ rises through zero with an ε₂ under 2, or under 5 if that zero is sharp. The strongest peak of energy loss can lie far higher. Over 8 eV ε₁ often grazes zero, so the plasmon can be many eV wide, and another zero could have counted. Its energy hasn't been tested against measurement.", "The remaining notes are on the crystal's structure and ground state.", "Without a U, r²SCAN can turn an insulating sulfide or selenide with moments into a metal, as r²SCAN did GaV₄S₈ in our tests, though most such metals had no gap in HSE06 either.", "r²SCAN can give a metal moments that are too large, or that the real one lacks, and can choose the wrong order."], "caution": "The crystal's structure or ground state is in some doubt; see the notes after the results.", "structure": {"origin_choice": 2, "cell": {"a": 10.407}, "sites": [["Cu", "8a", 0.125, 0.125, 0.125], ["V", "16d", 0.5, 0.5, 0.5], ["Se", "32e", 0.2558, 0.2558, 0.2558]], "relaxed_in": "r²SCAN", "starting_structure": "a calculated one from the Alexandria database"}, "values": {"unscreened_plasma_energy_of_free_electrons_eV": 1.46, "lowest_plasmon_eV": 19.41, "interband_onset_eV": null, "reflectance_percent": {"450 nm": 32, "550 nm": 29, "633 nm": 27, "650 nm": 27}, "permittivity_at_633_nm": {"ε1": 5.9, "ε2": 5.5}, "interband_ε2": {"0.5 eV": 45, "0.75 eV": 22, "1 eV": 15, "1.25 eV": 9.7, "1.5 eV": 5.2, "2 eV": 5.4, "3 eV": 10, "5 eV": 6.9}, "colour_CIELAB": {"L*": 61, "a*": -3, "b*": -6, "C*": 6}, "sunlight_absorbed_by_an_opaque_piece_percent": 63, "daylight_through_a_10_nm_film_percent": 52, "width_of_hyperbolic_range_eV": null, "absorption_of_a_small_sphere_in_water_um2_per_um3": {"400 to 700 nm": 12, "700 to 1350 nm": 12}, "mean_interband_ε2_from_800_to_2500_nm": 17}, "ground_state": {"method": "r²SCAN", "program": "dft", "energy_above_hull_meV_per_atom": 52, "magnetic_order": "ferromagnetic"}, "notes_on_the_results": {"notes": ["The mean ε₁ first rises through zero at 1.40 eV, but with an ε₂ of 7.0 that is too damped to count as a plasmon. The lowest zero that is sharp, or has little loss, is the plasmon at 19.41 eV.", "Up to 8 eV, the mean ε₂ of the transitions between bands has local peaks of 10 at 3.0 eV and 11 at 3.8 eV. It is already over 1 at 0.3 eV, the lowest energy that is looked at, so no onset is given. A clear window, in which it stays under 1 just above the plasmon, is looked for only where the plasmon lies under 5 eV.", "At 633 nm, depending on the polarisation, the reflectance runs from 24 to 28%, a contrast of 4 points.", "Between 0.5 and 5 eV, a small sphere of it in water absorbs with its most prominent peak at 1.43 eV, where its cross-section for each volume is 18 μm² per μm³ and ε is −0.41 + 5.3i for the polarisation that absorbs most. By 5 eV that cross-section has risen further, to 59. The sphere's plasmon needs ε₁ near −3.5 and a small ε₂.", "From 0.3 eV, the lowest energy that is looked at, to 0.45 eV, ε₁ is negative for one polarisation and positive for another, and that is the widest of several such stretches. But to count as hyperbolic it has to be larger in size than ε₂ in both, and no such range is 0.05 eV wide. Within that stretch it comes nearest at 0.36 eV, where ε is −14 + 63i along b and 3.1 + 59i along a.", "The order of its spins splits polarisations that the structure makes alike, so its contrast between polarisations and any hyperbolic range may owe something to that order, and aren't given as values.", "The remaining notes are on the crystal's structure and ground state.", "A distortion to a lower symmetry strains the crystal by up to 2.1% and shifts atoms by up to 0.05 Å, which is averaged out in the structure that is given."]}, "run_times": {"this_property": ["r²SCAN single point with independent-particle optics (14 atoms, 7×7×7 k-mesh, 214 bands, k·p interpolation between the k-points, spin-polarised): 2.1 min on 16 vCPUs (Intel Xeon)."]}}